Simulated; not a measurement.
{"formula": "Zr3Pd4Bi2Sb2", "space_group": "I-42m", "property": "spin–orbit splittings at the band edges", "method": {"name": "r²SCAN with spin–orbit coupling", "program": "dft", "known_error": "In our tests on 11 semiconductors with no atom heavier than tellurium, r²SCAN's split-off energies were typically 5% under the measured ones (in Carrier and Wei, arXiv:cond-mat/0403409), while its gaps are usually too narrow, and its spin splittings have had only one test against measurement (Sakano et al., arXiv:1205.3005)."}, "notes": ["The bands, and so the gap, were made self-consistent with spin–orbit coupling, with no atom moved.", "Coordinates of k are in the reciprocal axes of the conventional cell."], "caution": "Some of these results are doubtful; see the notes after them.", "structure": {"cell": {"a": 6.44, "c": 12.498}, "sites": [["Zr", "2a", 0, 0, 0], ["Zr", "4d", 0, 0.5, 0.25], ["Pd", "8i", 0.2362, 0.2362, 0.1255], ["Bi", "4e", 0, 0, 0.2669], ["Sb", "4c", 0, 0.5, 0]], "relaxed_in": "r²SCAN", "starting_structure": "a calculated one from the Open Quantum Materials Database"}, "values": {"r²SCAN_gap_without_the_coupling_eV": 0.74, "r²SCAN_gap_with_the_coupling_eV": 0.67, "valence_top_at": "near k = (0.02, 0.02, 0)", "conduction_bottom_at": "near k = (0.01, 0.01, 1)", "valence_split_off_energy_eV": 0.19, "valence_spin_splitting_meV": 9, "valence_spin_splitting_coefficient_α_eV_Å": 0.17, "conduction_spin_splitting_meV": 4, "conduction_spin_splitting_coefficient_α_eV_Å": 0.14}, "ground_state": {"method": "r²SCAN", "program": "dft", "energy_above_hull_meV_per_atom": 10, "magnetic_order": "none"}, "notes_on_the_results": {"notes": ["In so narrow a gap the coupling may have inverted the bands, which this calculation doesn't check.", "Without the coupling, the valence edge at Γ has three levels within 16 meV. With it, the second pair of levels there lies 6.4 meV lower than the first, and the third 190 meV lower. That fits one threefold level which the crystal field has split, with a split-off energy of 187 meV, though the levels' orbitals weren't examined.", "Without the coupling, the conduction edge at the zone-boundary point k = (0, 0, 1) has three levels within 45 meV. With it, the second pair of levels there lies 99 meV higher than the first, and the third 129 meV higher. The closest fit to one threefold level has a split-off energy of 107 meV. That doesn't count as a value, since without the coupling another level lies only 288 meV beyond them, and may be among those pairs.", "Spins at the valence edge: the band's two branches lie 9.5 meV apart. The edge lies 0.029 Å⁻¹ from Γ, where time reversal makes them meet, and 1.9 meV higher than the band there. Near Γ they part by 2αk, with a linear coefficient α of 0.17 eV Å across [0 0 1] and next to nothing along it. The two branches carry next to no spin.", "Spins at the conduction edge: the band's two branches lie 3.9 meV apart. The edge lies 0.014 Å⁻¹ from the zone-boundary point k = (0, 0, 1), where time reversal makes them meet, and under 1 meV lower than the band there. Near that point they part by 2αk, with a linear coefficient α of 0.14 eV Å across [0 0 1] and next to nothing along it. The spins turn the opposite way to k as k goes round the point, in Dresselhaus's pattern. Their component along any one axis makes up at most 50% of their squared length, with each direction of k weighted by its splitting squared. Rashba's pattern makes up 0% of the spins' squared length, with the same weights.", "The remaining notes are on the crystal's structure and ground state.", "Without spin–orbit coupling, a narrow gap in r²SCAN of a compound of Sb, Te, Hg or Tl can be too wide as well as too narrow."]}, "run_times": {"this_property": ["r²SCAN+SOC single point with band energies (11 atoms, 75 k-points, with a search for the band edges over many further k-points): 48 s on 16 vCPUs (AMD EPYC)."]}}